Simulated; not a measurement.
{"formula": "Pb3O4", "space_group": "P4_2/mbc", "property": "quasiparticle band gap", "method": {"name": "G₀W₀ from r²SCAN, without phonons or spin–orbit coupling, but for the values that name the coupling", "program": "dft", "known_error": "In our tests on nine simple compounds of Tl, Pb or Bi, G₀W₀ from r²SCAN was 0.3 eV too wide on average with spin–orbit coupling."}, "notes": ["For the gap with spin–orbit coupling, each band edge is moved as the coupling moves it in r²SCAN.", "Excitons absorb light below this gap: by some tens of meV in a covalent semiconductor, by up to several tenths of an eV in an oxide, and by 1 to 4 eV where molecular ions or separate groups, such as NO₂⁻ or VO₄³⁻, hold them.", "The DFT code gives the quasiparticle levels, and our own scripts extrapolate them in plane waves and k-points and interpolate them onto a denser mesh of k-points."], "values": {"band_gap_eV": 2.51, "gap_type": "indirect", "valence_top_at": "M", "conduction_bottom_at": "Γ", "least_direct_gap_eV": 2.59, "least_direct_gap_at": "Γ", "numerical_error_eV": 0.06, "quasiparticle_weight_at_valence_top": 0.76, "quasiparticle_weight_at_conduction_bottom": 0.79, "gap_between_the_same_states_in_r²SCAN_eV": 1.52, "gap_between_the_same_states_with_bare_exchange_eV": 7.6, "band_gap_with_spin_orbit_eV": 2.47, "gap_type_with_spin_orbit": "indirect, but nearly direct", "least_direct_gap_with_spin_orbit_eV": 2.53}, "measured": ["Measured: band gap 2.1 eV (diffuse reflectance spectroscopy).", "Measured: band gap 2.14 eV (red lead).", "Measured: band gap 2.1 eV (powder, optical)."], "structure": {"cell": {"a": 8.902, "c": 6.631}, "sites": [["Pb", "4d", 0, 0.5, 0.25], ["Pb", "8h", 0.1453, 0.1641, 0], ["O", "8g", 0.3289, 0.8289, 0.25], ["O", "8h", 0.0945, 0.6342, 0]], "relaxed_in": "r²SCAN", "starting_structure": "a measured one from the Crystallography Open Database"}, "ground_state": {"method": "r²SCAN", "program": "dft", "energy_above_hull_meV_per_atom": 0, "band_gap_eV": 1.52, "band_gap_with_spin_orbit_eV": 1.48, "magnetic_order": "none"}, "notes_on_the_results": {"notes": ["On 16 k-points, with the screening and the empty bands cut off at 100 eV, G₀W₀'s gap is an unconverged 2.34 eV. Extrapolating the mesh, from 8 and 16 points, changes that by 0.00 eV. Extrapolating the basis, by runs with harder PAW files and cutoffs of up to 260 eV on a coarser mesh, and by a remainder that is fitted to higher cutoffs in small cells, changes it by +0.17 eV. The numerical error is about ±0.06 eV, mostly from the basis."]}, "run_times": {"this_property": ["G₀W₀@r²SCAN quasiparticle energies with their ground state, 3 runs (28 atoms): from 24 s (8 k-points, 1,325 bands, 100 eV screening cutoff) to 94 s (2 k-points, 2,709 bands, 165 eV screening cutoff) on 16 vCPUs, summing to 2.6 min.", "G₀W₀@r²SCAN quasiparticle energies with their ground state, 2 runs (28 atoms, 2 k-points): 30 s (1,325 bands, 100 eV screening cutoff) and 75 s (1,464 bands, 105 eV screening cutoff) on 4 vCPUs (AMD EPYC).", "G₀W₀@r²SCAN quasiparticle energies with their ground state (28 atoms, 2 k-points, 5,182 bands, 260 eV screening cutoff): 4.1 min on 60 vCPUs (Intel Xeon).", "r²SCAN single point with band energies (28 atoms, 16 k-points, bands at 2 k-points): 15 s on 4 vCPUs (Intel Xeon 6975P-C).", "r²SCAN+SOC single point with band energies (28 atoms, 16 k-points, with a search for the band edges over many further k-points): 21 s on 16 vCPUs (AMD EPYC).", "Together these used 5.0 vCPU-hours."]}}